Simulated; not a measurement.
{"formula": "NaPdH3", "space_group": "Pm-3m", "property": "electric field gradients and quadrupole couplings", "method": {"name": "r²SCAN", "program": "dft", "known_error": "In our tests on 74 crystals, 83 quadrupole couplings of various elements lay typically 10% from the measured ones, and within 25% four times in five, though small ones can be far off."}, "notes": ["The gradients are for atoms at rest. Vzz is the tensor's principal value of largest size. A coupling is the size of eQVzz/h, for the isotope's tabulated quadrupole moment Q (Stone, IAEA, INDC(NDS)-0833, 2021).", "Our tests had no ²H."], "structure": {"cell": {"a": 3.578}, "sites": [["Na", "1a", 0, 0, 0], ["Pd", "1b", 0.5, 0.5, 0.5], ["H", "3c", 0, 0.5, 0.5]], "relaxed_in": "r²SCAN", "starting_structure": "a calculated one, made by putting other elements into a structure from the Materials Project or the Crystallography Open Database and relaxing it with the learned potential PET-OMat"}, "values": {"sites": {"Na": {"Vzz_1e21_V_per_m2": 0.0}, "Pd": {"Vzz_1e21_V_per_m2": 0.0}, "H": {"Vzz_1e21_V_per_m2": 0.82, "asymmetry": 0.0, "Vzz_axis": "along ⟨100⟩ (towards a neighbouring Pd)", "isotope": "2H", "quadrupole_coupling_size_MHz": 0.057, "highest_NQR_line_MHz": 0.043}}}, "ground_state": {"method": "r²SCAN", "program": "dft", "energy_above_hull_meV_per_atom": 0, "magnetic_order": "none"}, "notes_on_the_results": {"notes": ["Among the atoms of H, Vzz lies along 3 different directions."]}, "run_times": {"this_property": ["r²SCAN single point with electric field gradients, 2 runs (5 atoms): 3 s (8,788 k-points) and 4 s (4,394 k-points) on 4 vCPUs."]}}